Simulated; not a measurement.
{"material": "Zn₀.₁₈₇₅Cd₀.₈₁₂₅S/Al₀.₄₃₇₅Ga₀.₅₆₂₅P₀.₈₇₅Sb₀.₁₂₅ on Ge(110)", "family": "junctions between semiconductors of different families", "design": {"substrate": "Ge", "face": "110", "first": "Zn0.1875Cd0.8125S", "second": "Al0.4375Ga0.5625P0.875Sb0.125"}, "junction": "Zn₀.₁₈₇₅Cd₀.₈₁₂₅S/Al₀.₄₃₇₅Ga₀.₅₆₂₅P₀.₈₇₅Sb₀.₁₂₅ on Ge(110)", "substrate": "Ge", "face": "110", "method": "VASP. Each layer is strained to the substrate's lattice and relaxed in r²SCAN+rVV10. Its band edges are HSE06's, plus the shift that spin–orbit coupling gives the valence edge in r²SCAN. A superlattice of the two, relaxed in r²SCAN, lines them up. An alloy's conduction edge is the centre of its lowest unfolded valley. Its valence edge comes from the centre of its cell's three top levels, split again by the standard three-band formula, with its parents' calculated splitting under this strain and the cell's own strength of spin–orbit coupling.", "check_against_measurements": {"summary": "Against 14 measured junctions between families, the barrier for holes missed by 0.38 eV on average and by up to 0.75. Ten have germanium or its tin alloy as one side, six of them from one laboratory, and all ten steps came out too large in size. Only two join a III–V to a II–VI, and both came out about 0.2 eV too small. The other two, with silicon and copper chloride, came out 0.6 eV too small, and silicon-rich layers were left out of these rules after that was seen. Ten were measured on (001), where the offset depends on the interface's make-up, and all were calculated on (110). Barriers for electrons missed by 0.34 on average, their changes were no better than predicting none, and the gaps weren't scored.", "properties": {"barrier for holes": {"bar": "missed, with values 0.38 eV off on average against a bar of 0.34, though its error in a change is 0.17 where predicting no change has 0.49", "least_change_taken_as_resolved": "0.65 eV"}}, "failed": {"barrier for electrons": "an error in a change of 0.34 eV, against a bar of 0.17 and 0.33 for predicting no change"}}, "limits": "The atoms are at rest and the interfaces abrupt. Each layer is taken as coherent and uniform, whether or not it could be grown so. This method's gaps are mostly too small, by up to about 0.3 eV in cubic III–V compounds, 0.5 in cubic II–VI ones and 0.9 in ZnO, so it can close a narrow gap that is really open. Real interfaces between families mix and dope each other, which is left out. Against the centre of the top levels in cells of 256 atoms, in r²SCAN without spin–orbit coupling, an alloy's valence edge was mostly within 0.04 eV, but up to 0.12 too low in alloys of very unlike anions, whose highest, partly localised level lay up to 0.18 above it. The small cell also mixes the valleys, so the conduction edge can lie 0.3 eV above the cell's lowest level, and is then uncertain by about 0.1.", "definition": "A barrier is the step in energy that a carrier meets in passing from the first layer into the second, as the mean of the superlattice's two interfaces. For electrons it is the second layer's conduction edge less the first's, and for holes the first layer's valence edge less the second's.", "barriers_eV": {"HSE06": {"electrons": 0.668, "holes": -1.141}, "HSE06 with spin–orbit coupling": {"electrons": 0.668, "holes": -1.179}}, "alignment_as_calculated": "of type II, with electrons in the first layer and holes in the second, whose edges lie 1.05 eV apart", "first_layer": {"material": "Zn0.1875Cd0.8125S", "cell": "one special quasirandom structure of 32 atoms", "unstrained_a_by_Vegards_law_A": 5.771, "mean_strain_in_plane_percent": -2.1, "strain_along_growth_axis_percent": 2.18, "mean_tensile_stress_in_plane_GPa": -1.8, "mean_bond_lengths_A": {"Cd–S": 2.52, "Zn–S": 2.339}, "band_gap_eV": {"HSE06": 2.234, "HSE06 with spin–orbit coupling": 2.228}, "HSE06_valleys_above_conduction_edge_eV": {"Γ": [0.0], "L": [1.98, 1.98, 1.69, 1.69], "X": [2.12, 2.12, 1.86], "Δ": [2.22, 2.22, 1.99]}, "splitting_of_top_two_valence_bands_from_its_parents_under_this_strain_eV": 0.046, "small_cells_own_highest_level_above_the_valence_edge_eV": 0.008, "structure_before_relaxing": {"cell_A": [[7.99, 0.0, 0.0], [0.0, 11.3, 0.0], [0.0, 0.0, 8.266]], "symbols": ["Zn", "S", "Cd", "S", "Cd", "S", "Cd", "S", "Zn", "S", "Cd", "S", "Cd", "S", "Cd", "S", "Cd", "S", "Cd", "S", "Cd", "S", "Cd", "S", "Zn", "S", "Cd", "S", "Cd", "S", "Cd", "S"], "positions_A": [[0.0, 0.0, 1.033], [0.0, 1.412, 3.1], [1.998, 2.825, 3.1], [1.998, 4.238, 1.033], [0.0, 0.0, 5.166], [0.0, 1.412, 7.233], [1.998, 2.825, 7.233], [1.998, 4.238, 5.166], [0.0, 5.65, 1.033], [0.0, 7.062, 3.1], [1.998, 8.475, 3.1], [1.998, 9.888, 1.033], [0.0, 5.65, 5.166], [0.0, 7.062, 7.233], [1.998, 8.475, 7.233], [1.998, 9.888, 5.166], [3.995, 0.0, 1.033], [3.995, 1.412, 3.1], [5.993, 2.825, 3.1], [5.993, 4.238, 1.033], [3.995, 0.0, 5.166], [3.995, 1.412, 7.233], [5.993, 2.825, 7.233], [5.993, 4.238, 5.166], [3.995, 5.65, 1.033], [3.995, 7.062, 3.1], [5.993, 8.475, 3.1], [5.993, 9.888, 1.033], [3.995, 5.65, 5.166], [3.995, 7.062, 7.233], [5.993, 8.475, 7.233], [5.993, 9.888, 5.166]]}, "structure_after_relaxing": {"cell_A": [[7.99, 0.0, 0.0], [0.0, 11.3, 0.0], [0.0, 0.0, 8.339]], "symbols": ["Zn", "S", "Cd", "S", "Cd", "S", "Cd", "S", "Zn", "S", "Cd", "S", "Cd", "S", "Cd", "S", "Cd", "S", "Cd", "S", "Cd", "S", "Cd", "S", "Zn", "S", "Cd", "S", "Cd", "S", "Cd", "S"], "positions_A": [[0.0, 0.024, 1.043], [0.0, 1.307, 2.997], [1.963, 2.893, 3.054], [1.998, 4.417, 1.042], [0.0, 0.043, 5.213], [0.0, 1.307, 7.428], [1.963, 2.893, 7.369], [1.987, 4.184, 5.212], [-0.0, 5.657, 1.043], [-0.0, 6.923, 2.998], [1.982, 8.468, 3.06], [1.884, 9.967, 1.042], [0.0, 5.71, 5.212], [-0.0, 6.922, 7.426], [1.981, 8.468, 7.363], [1.992, 9.785, 5.212], [3.995, 0.03, 1.042], [3.995, 1.419, 3.126], [6.027, 2.893, 3.054], [5.992, 4.417, 1.042], [3.995, 0.016, 5.212], [3.995, 1.42, 7.298], [6.028, 2.893, 7.369], [6.004, 4.184, 5.212], [3.995, 5.668, 1.043], [3.995, 6.952, 2.996], [6.009, 8.468, 3.06], [6.107, 9.967, 1.042], [3.995, 5.699, 5.212], [3.995, 6.952, 7.429], [6.009, 8.468, 7.363], [5.999, 9.785, 5.212]]}}, "second_layer": {"material": "Al0.4375Ga0.5625P0.875Sb0.125", "cell": "one special quasirandom structure of 32 atoms", "unstrained_a_by_Vegards_law_A": 5.533, "mean_strain_in_plane_percent": 2.11, "strain_along_growth_axis_percent": -1.1, "mean_tensile_stress_in_plane_GPa": 3.7, "mean_bond_lengths_A": {"Al–P": 2.4, "Al–Sb": 2.593, "Ga–P": 2.4, "Ga–Sb": 2.58}, "band_gap_eV": {"HSE06": 1.761, "HSE06 with spin–orbit coupling": 1.717}, "HSE06_valleys_above_conduction_edge_eV": {"X": [0.05, 0.01, 0.0], "Δ": [0.07, 0.06, 0.09], "L": [0.31, 0.15, 0.58, 0.55], "Γ": [0.51]}, "splitting_of_top_two_valence_bands_from_its_parents_under_this_strain_eV": 0.188, "small_cells_own_highest_level_above_the_valence_edge_eV": 0.078, "structure_before_relaxing": {"cell_A": [[7.99, 0.0, 0.0], [0.0, 11.3, 0.0], [0.0, 0.0, 7.727]], "symbols": ["Al", "P", "Al", "P", "Al", "Sb", "Ga", "P", "Al", "P", "Al", "P", "Ga", "P", "Ga", "P", "Al", "P", "Ga", "Sb", "Ga", "P", "Ga", "P", "Ga", "P", "Al", "P", "Ga", "P", "Ga", "P"], "positions_A": [[0.0, 0.0, 0.966], [0.0, 1.412, 2.898], [1.998, 2.825, 2.898], [1.998, 4.238, 0.966], [0.0, 0.0, 4.83], [0.0, 1.412, 6.761], [1.998, 2.825, 6.761], [1.998, 4.238, 4.83], [0.0, 5.65, 0.966], [0.0, 7.062, 2.898], [1.998, 8.475, 2.898], [1.998, 9.888, 0.966], [0.0, 5.65, 4.83], [0.0, 7.062, 6.761], [1.998, 8.475, 6.761], [1.998, 9.888, 4.83], [3.995, 0.0, 0.966], [3.995, 1.412, 2.898], [5.993, 2.825, 2.898], [5.993, 4.238, 0.966], [3.995, 0.0, 4.83], [3.995, 1.412, 6.761], [5.993, 2.825, 6.761], [5.993, 4.238, 4.83], [3.995, 5.65, 0.966], [3.995, 7.062, 2.898], [5.993, 8.475, 2.898], [5.993, 9.888, 0.966], [3.995, 5.65, 4.83], [3.995, 7.062, 6.761], [5.993, 8.475, 6.761], [5.993, 9.888, 4.83]]}, "structure_after_relaxing": {"cell_A": [[7.99, 0.0, 0.0], [0.0, 11.3, 0.0], [0.0, 0.0, 7.739]], "symbols": ["Al", "P", "Al", "P", "Al", "Sb", "Ga", "P", "Al", "P", "Al", "P", "Ga", "P", "Ga", "P", "Al", "P", "Ga", "Sb", "Ga", "P", "Ga", "P", "Ga", "P", "Al", "P", "Ga", "P", "Ga", "P"], "positions_A": [[-0.002, -0.135, 1.103], [0.028, 1.383, 2.929], [2.012, 2.816, 2.914], [2.031, 4.29, 0.997], [0.011, -0.158, 4.717], [0.014, 1.408, 6.762], [2.116, 2.937, 6.769], [2.024, 4.286, 4.815], [0.15, 5.76, 0.967], [0.021, 7.109, 2.929], [2.02, 8.459, 2.922], [2.022, 9.86, 0.987], [0.005, 5.64, 4.841], [0.025, 7.109, 6.748], [2.002, 8.493, 6.742], [2.018, 9.866, 4.811], [3.996, -0.016, 0.973], [3.978, 1.385, 2.922], [5.991, 2.7, 3.011], [5.981, 4.287, 0.976], [3.966, -0.035, 4.835], [3.957, 1.393, 6.753], [5.842, 2.811, 6.629], [5.966, 4.272, 4.799], [3.88, 5.781, 0.988], [3.974, 7.114, 2.929], [5.969, 8.434, 2.906], [5.968, 9.858, 0.991], [3.992, 5.67, 4.815], [3.974, 7.106, 6.75], [5.99, 8.461, 6.77], [5.962, 9.859, 4.819]]}}, "superlattice_before_relaxing": {"cell_A": [[7.99, 0.0, 0.0], [0.0, 11.3, 0.0], [0.0, 0.0, 32.156]], "symbols": ["Zn", "S", "Cd", "S", "Cd", "S", "Cd", "S", "Zn", "S", "Cd", "S", "Cd", "S", "Cd", "S", "Cd", "S", "Cd", "S", "Cd", "S", "Cd", "S", "Zn", "S", "Cd", "S", "Cd", "S", "Cd", "S", "Zn", "S", "Cd", "S", "Cd", "S", "Cd", "S", "Zn", "S", "Cd", "S", "Cd", "S", "Cd", "S", "Cd", "S", "Cd", "S", "Cd", "S", "Cd", "S", "Zn", "S", "Cd", "S", "Cd", "S", "Cd", "S", "Al", "P", "Al", "P", "Al", "Sb", "Ga", "P", "Al", "P", "Al", "P", "Ga", "P", "Ga", "P", "Al", "P", "Ga", "Sb", "Ga", "P", "Ga", "P", "Ga", "P", "Al", "P", "Ga", "P", "Ga", "P", "Al", "P", "Al", "P", "Al", "Sb", "Ga", "P", "Al", "P", "Al", "P", "Ga", "P", "Ga", "P", "Al", "P", "Ga", "Sb", "Ga", "P", "Ga", "P", "Ga", "P", "Al", "P", "Ga", "P", "Ga", "P"], "positions_A": [[0.0, 0.024, 1.043], [0.0, 1.307, 2.997], [1.963, 2.893, 3.054], [1.998, 4.417, 1.042], [0.0, 0.043, 5.213], [0.0, 1.307, 7.428], [1.963, 2.893, 7.369], [1.987, 4.184, 5.212], [7.99, 5.657, 1.043], [0.0, 6.923, 2.998], [1.982, 8.468, 3.06], [1.884, 9.967, 1.042], [0.0, 5.71, 5.212], [0.0, 6.922, 7.426], [1.981, 8.468, 7.363], [1.992, 9.785, 5.212], [3.995, 0.03, 1.042], [3.995, 1.419, 3.126], [6.027, 2.893, 3.054], [5.992, 4.417, 1.042], [3.995, 0.016, 5.212], [3.995, 1.42, 7.298], [6.028, 2.893, 7.369], [6.004, 4.184, 5.212], [3.995, 5.668, 1.043], [3.995, 6.952, 2.996], [6.009, 8.468, 3.06], [6.107, 9.967, 1.042], [3.995, 5.699, 5.212], [3.995, 6.952, 7.429], [6.009, 8.468, 7.363], [5.999, 9.785, 5.212], [0.0, 0.024, 9.382], [0.0, 1.307, 11.336], [1.963, 2.893, 11.393], [1.998, 4.417, 9.382], [0.0, 0.043, 13.552], [0.0, 1.307, 15.767], [1.963, 2.893, 15.709], [1.987, 4.184, 13.551], [7.99, 5.657, 9.382], [0.0, 6.923, 11.337], [1.982, 8.468, 11.399], [1.884, 9.967, 9.381], [0.0, 5.71, 13.551], [0.0, 6.922, 15.766], [1.981, 8.468, 15.702], [1.992, 9.785, 13.551], [3.995, 0.03, 9.381], [3.995, 1.419, 11.465], [6.027, 2.893, 11.393], [5.992, 4.417, 9.382], [3.995, 0.016, 13.551], [3.995, 1.42, 15.637], [6.028, 2.893, 15.709], [6.004, 4.184, 13.551], [3.995, 5.668, 9.382], [3.995, 6.952, 11.335], [6.009, 8.468, 11.399], [6.107, 9.967, 9.381], [3.995, 5.699, 13.552], [3.995, 6.952, 15.768], [6.009, 8.468, 15.702], [5.999, 9.785, 13.551], [7.988, 11.165, 17.782], [0.028, 1.383, 19.607], [2.012, 2.816, 19.593], [2.031, 4.29, 17.675], [0.011, 11.142, 21.395], [0.014, 1.408, 23.441], [2.116, 2.937, 23.448], [2.024, 4.286, 21.494], [0.15, 5.76, 17.645], [0.021, 7.109, 19.607], [2.02, 8.459, 19.6], [2.022, 9.86, 17.665], [0.005, 5.64, 21.519], [0.025, 7.109, 23.427], [2.002, 8.493, 23.42], [2.018, 9.866, 21.489], [3.996, 11.284, 17.651], [3.978, 1.385, 19.6], [5.991, 2.7, 19.689], [5.981, 4.287, 17.654], [3.966, 11.265, 21.514], [3.957, 1.393, 23.431], [5.842, 2.811, 23.308], [5.966, 4.272, 21.478], [3.88, 5.781, 17.666], [3.974, 7.114, 19.607], [5.969, 8.434, 19.584], [5.968, 9.858, 17.67], [3.992, 5.67, 21.493], [3.974, 7.106, 23.428], [5.99, 8.461, 23.449], [5.962, 9.859, 21.497], [7.988, 11.165, 25.52], [0.028, 1.383, 27.346], [2.012, 2.816, 27.331], [2.031, 4.29, 25.414], [0.011, 11.142, 29.134], [0.014, 1.408, 31.179], [2.116, 2.937, 31.186], [2.024, 4.286, 29.232], [0.15, 5.76, 25.384], [0.021, 7.109, 27.346], [2.02, 8.459, 27.339], [2.022, 9.86, 25.404], [0.005, 5.64, 29.258], [0.025, 7.109, 31.165], [2.002, 8.493, 31.159], [2.018, 9.866, 29.228], [3.996, 11.284, 25.39], [3.978, 1.385, 27.339], [5.991, 2.7, 27.428], [5.981, 4.287, 25.393], [3.966, 11.265, 29.252], [3.957, 1.393, 31.17], [5.842, 2.811, 31.046], [5.966, 4.272, 29.216], [3.88, 5.781, 25.405], [3.974, 7.114, 27.346], [5.969, 8.434, 27.323], [5.968, 9.858, 25.408], [3.992, 5.67, 29.232], [3.974, 7.106, 31.167], [5.99, 8.461, 31.187], [5.962, 9.859, 29.236]]}, "superlattice_after_relaxing": {"cell_A": [[7.99, 0.0, 0.0], [0.0, 11.3, 0.0], [0.0, 0.0, 32.156]], "symbols": ["Zn", "S", "Cd", "S", "Cd", "S", "Cd", "S", "Zn", "S", "Cd", "S", "Cd", "S", "Cd", "S", "Cd", "S", "Cd", "S", "Cd", "S", "Cd", "S", "Zn", "S", "Cd", "S", "Cd", "S", "Cd", "S", "Zn", "S", "Cd", "S", "Cd", "S", "Cd", "S", "Zn", "S", "Cd", "S", "Cd", "S", "Cd", "S", "Cd", "S", "Cd", "S", "Cd", "S", "Cd", "S", "Zn", "S", "Cd", "S", "Cd", "S", "Cd", "S", "Al", "P", "Al", "P", "Al", "Sb", "Ga", "P", "Al", "P", "Al", "P", "Ga", "P", "Ga", "P", "Al", "P", "Ga", "Sb", "Ga", "P", "Ga", "P", "Ga", "P", "Al", "P", "Ga", "P", "Ga", "P", "Al", "P", "Al", "P", "Al", "Sb", "Ga", "P", "Al", "P", "Al", "P", "Ga", "P", "Ga", "P", "Al", "P", "Ga", "Sb", "Ga", "P", "Ga", "P", "Ga", "P", "Al", "P", "Ga", "P", "Ga", "P"], "positions_A": [[0.0, -0.179, 1.119], [0.004, 1.135, 3.052], [1.965, 2.753, 2.91], [2.028, 4.355, 0.907], [-0.0, -0.116, 5.251], [0.001, 1.16, 7.435], [1.971, 2.739, 7.308], [1.978, 3.997, 5.125], [7.984, 5.677, 0.861], [0.001, 6.761, 2.946], [1.99, 8.3, 3.007], [1.93, 9.769, 0.94], [0.003, 5.544, 5.165], [0.004, 6.763, 7.384], [1.986, 8.314, 7.304], [1.994, 9.631, 5.154], [3.992, 0.02, 0.862], [3.991, 1.257, 3.061], [6.026, 2.737, 2.931], [5.96, 4.356, 0.949], [3.996, -0.131, 5.163], [3.993, 1.245, 7.276], [6.02, 2.73, 7.286], [6.011, 4.007, 5.122], [3.998, 5.729, 0.912], [3.993, 6.785, 2.998], [5.999, 8.299, 3.006], [6.058, 9.773, 0.935], [3.991, 5.503, 5.192], [3.993, 6.79, 7.39], [6.006, 8.311, 7.317], [5.997, 9.627, 5.16], [0.002, -0.145, 9.365], [0.002, 1.172, 11.294], [1.971, 2.759, 11.392], [2.001, 4.247, 9.346], [0.006, -0.17, 13.443], [0.057, 1.13, 15.667], [1.985, 2.851, 15.845], [1.993, 4.006, 13.589], [7.997, 5.5, 9.346], [-0.003, 6.724, 11.339], [1.98, 8.266, 11.335], [1.888, 9.799, 9.342], [0.012, 5.551, 13.603], [0.045, 6.97, 15.742], [2.019, 8.612, 15.802], [1.996, 9.606, 13.473], [3.996, -0.121, 9.387], [3.999, 1.269, 11.483], [6.023, 2.755, 11.301], [5.992, 4.265, 9.295], [3.986, -0.173, 13.551], [3.928, 1.147, 15.749], [5.988, 2.636, 15.554], [6.0, 4.035, 13.463], [3.991, 5.51, 9.341], [3.999, 6.765, 11.311], [6.01, 8.285, 11.376], [6.105, 9.796, 9.359], [3.985, 5.551, 13.562], [3.954, 6.945, 15.71], [5.973, 8.519, 15.838], [5.993, 9.609, 13.532], [7.989, 11.372, 17.705], [0.021, 1.549, 19.575], [1.998, 2.963, 19.685], [1.982, 4.412, 17.803], [0.013, 11.284, 21.372], [0.015, 1.546, 23.441], [2.113, 3.085, 23.493], [2.024, 4.446, 21.56], [0.125, 5.844, 17.735], [0.01, 7.261, 19.64], [2.007, 8.604, 19.662], [1.993, 10.081, 17.821], [0.002, 5.792, 21.556], [0.021, 7.261, 23.461], [2.0, 8.639, 23.479], [2.021, 10.005, 21.551], [3.993, 11.364, 17.775], [3.975, 1.558, 19.648], [5.99, 2.863, 19.742], [6.011, 4.338, 17.639], [3.966, 11.415, 21.545], [3.958, 1.547, 23.461], [5.846, 2.964, 23.363], [5.964, 4.431, 21.531], [3.889, 5.773, 17.755], [3.981, 7.259, 19.597], [5.979, 8.598, 19.644], [5.994, 10.078, 17.802], [3.992, 5.832, 21.52], [3.977, 7.258, 23.464], [5.991, 8.617, 23.495], [5.961, 10.009, 21.553], [7.988, 11.32, 25.55], [0.032, 1.516, 27.401], [2.008, 2.956, 27.354], [2.027, 4.439, 25.452], [0.008, 11.312, 29.232], [-0.007, 1.519, 31.349], [2.082, 3.02, 31.114], [2.009, 4.44, 29.229], [0.153, 5.916, 25.414], [0.025, 7.283, 27.357], [2.023, 8.634, 27.392], [2.023, 10.02, 25.452], [0.001, 5.789, 29.233], [-0.004, 7.141, 31.179], [1.987, 8.467, 31.126], [2.023, 10.016, 29.317], [3.996, 11.434, 25.408], [3.974, 1.526, 27.349], [5.991, 2.829, 27.502], [5.989, 4.43, 25.466], [3.987, 11.437, 29.277], [3.996, 1.655, 31.116], [5.9, 3.034, 31.163], [5.982, 4.429, 29.28], [3.883, 5.925, 25.438], [3.972, 7.271, 27.374], [5.968, 8.594, 27.352], [5.967, 10.016, 25.445], [3.995, 5.806, 29.245], [4.0, 7.166, 31.208], [6.004, 8.484, 31.113], [5.969, 10.011, 29.275]]}, "run_times": ["r²SCAN+rVV10 relaxation of a strained layer in VASP, 2 runs (32 atoms): 1,454 to 1,696 s each on 16 vCPUs (AMD EPYC).", "r²SCAN and HSE06 levels of a strained layer in VASP, 2 runs (32 atoms): 1,297 to 1,370 s each on 16 vCPUs (AMD EPYC, Intel Xeon).", "r²SCAN levels of a strained layer, without and with spin–orbit coupling, in VASP, 2 runs (32 atoms): 493 to 623 s each on 16 vCPUs (Intel Xeon).", "r²SCAN relaxation of the superlattice in VASP (128 atoms): 2,940 s on 60 vCPUs (AMD EPYC)."]}